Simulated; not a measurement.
{"material": "amorphous SiO₂/largely crystalline HfO₂ with an oxide layer of 75% Pr and 25% Sr", "family": "dipole layers between amorphous silica and largely crystalline hafnia", "design": {"dopant": "Sr", "codopant": "Pr", "share": 75}, "added_cations_1e14_per_cm2": {"Pr": 5.44, "Sr": 1.81}, "method": "Learned potentials made this structure. NEP89 quenched the two films, and PET-MAD relaxed them, and then, with every mass set to 25 u, melted the middle of the stack at 5000 K, held it at 3200 K for 4.5 ps, cooled it to 1400 K in 9 ps and then to 100 K, and relaxed it. r²SCAN in our DFT code at 500 eV (PAW, Γ point, dipole correction) then relaxed it for up to 12 steps, towards 0.12 eV/Å. Atoms tagged 0 stayed where the potentials put them, and those tagged 2 moved as one body. The undoped stacks' and crystalline oxides' values were calculated beforehand in our DFT code, with the same PAW files. A threshold shift is the vacuum step of a blank, which is the same stack with a layer of HfO₂, less this stack's. The learned potential is poor for open 4f shells, so it melted La in place of Pr, and only the DFT relaxation tells the two apart. There Pr is trivalent, with its 4f electrons held in the core, so their levels are left out of the gap.", "check_against_measurements": "This method missed its check: for six elements, differences between mean shifts were 0.32 V off, where 0.25 was allowed and predicting no change gives 0.44. That supports a large change's direction, and not its size. The other quantities are unchecked. No measured shift was compared for Pr. Measured with Sr alone, in other stacks: the most negative of five caps of unknown dose (Kirsch et al., Applied Physics Letters, 2008), whose shifts were 0.25 to 0.6 V in size (Sivasubramani et al., VLSI Symposium 2007).", "limits": "There is no silicon channel, gate metal or fixed charge, and the layer was put at the interface by hand. The potentials have no explicit long-range electrostatics. PET-MAD's energies favour large dipoles more than r²SCAN's do, so it probably exaggerates differences between layers. The slab's free faces can set its gap. The melt's height is fixed by an assumed volume for each oxide, which the added thickness mostly repeats.", "note": "This is one small glass. Its step scatters from glass to glass by 0.6 to 1.2 V, depending on the layer, so only the mean of many is a prediction. A state's shares are as our DFT code divides it among the atoms, and another division would give other shares.", "caution": "Some of these results are doubtful; see the notes after them.", "zero_of_the_shifts": "The blank only adds HfO₂ to HfO₂, which should shift nothing, yet its vacuum step lies 0.26 ± 0.05 V from that of the stack with no layer, for an unknown cause. So the zero of these shifts is unsure by about that much, and those from the blank were mostly more negative than the measured ones.", "threshold_shift_of_all_cells_V": {"mean": -0.801, "standard_error": 0.067, "cells": 128, "mean_from_the_stack_with_no_layer": -0.536}, "r2SCAN": {"vacuum_step_hafnia_less_silica_eV": -1.455, "slab_gap_eV": 4.115, "highest_filled_state_shares": {"O": 0.95, "Si": 0.03, "Hf": 0.0, "Pr": 0.01, "Sr": 0.0}, "lowest_empty_state_shares": {"O": 0.4, "Si": 0.0, "Hf": 0.6, "Pr": 0.0, "Sr": 0.0}, "threshold_shift_V": -0.13, "largest_force_left_eV_per_angstrom": 0.439, "dopants": {"Pr": {"effective_coordination_number": 5.58, "oxygen_bond_angstrom": 2.417, "share_of_its_oxygens_on_Si": 0.58, "share_of_its_oxygens_on_Hf": 0.55}, "Sr": {"effective_coordination_number": 5.58, "oxygen_bond_angstrom": 2.507, "share_of_its_oxygens_on_Si": 0.6, "share_of_its_oxygens_on_Hf": 0.5}}, "Si_O_Si_bridges": 40, "oxygens_on_one_Si": 16, "O_O_bonds": 0}, "structure_from_the_learned_potentials": {"cell_angstrom": [10.5, 10.5, 29.0], "elements": "O O Si O O O O Si O O O Si O O O Si O Si Si O O O O O O O Si O Si Si O O O Si O O Si O Si O Si O O O O Si O O Si O Si O O O O Si O O Si O O Si Si O O Si Si O Si Si O O O Hf O Hf O Hf Hf Hf Hf Hf O O O O O Hf O O O O O O O Hf O Hf O Hf O Hf O O Hf O Hf O Hf O O O Hf O O O O Hf O O O O O Hf O Hf Hf O O O Hf O Hf O O O O Hf O Hf O O O O Pr Sr O O Pr Sr Pr O Pr O O O O O Pr O O O Pr", "tags": "0111011001111001111101001101100101010000011001100000110001111011000011011112221212222212111212112221222111221211112221221212112112111111222221211111111111111111111", "positions_angstrom": [[8.967, 6.445, 8.095], [0.347, 10.156, 12.702], [4.644, 3.12, 13.982], [4.919, 6.776, 9.674], [9.405, 0.626, 7.981], [8.267, 5.899, 12.53], [9.381, 5.012, 10.268], [9.169, 3.607, 6.226], [5.308, 5.463, 5.267], [5.98, 3.428, 13.065], [0.264, 9.923, 15.417], [0.297, 8.303, 15.283], [5.209, 7.712, 12.099], [7.286, 8.563, 7.858], [1.901, 3.538, 7.508], [1.896, 3.429, 12.088], [9.756, 0.856, 10.572], [2.073, 4.344, 8.942], [8.852, 0.177, 9.415], [2.738, 9.617, 9.633], [4.008, 9.13, 7.347], [3.681, 4.644, 8.983], [6.119, 5.39, 7.7], [0.86, 5.498, 8.768], [5.343, 10.261, 11.088], [9.096, 1.614, 13.064], [3.455, 10.267, 8.343], [6.993, 4.523, 10.722], [5.182, 9.4, 12.448], [6.698, 5.622, 6.148], [3.082, 10.198, 5.186], [3.311, 3.021, 12.971], [2.336, 0.606, 7.519], [10.256, 1.03, 12.109], [7.866, 4.524, 5.801], [1.188, 4.534, 13.0], [9.377, 0.523, 6.354], [7.292, 7.122, 5.792], [1.704, 3.716, 5.905], [3.676, 7.601, 5.052], [1.979, 0.696, 5.924], [3.662, 9.705, 12.997], [4.686, 5.027, 11.643], [3.804, 6.419, 7.232], [4.608, 0.813, 8.866], [5.267, 0.761, 15.949], [7.287, 0.631, 9.595], [8.884, 2.026, 5.902], [8.414, 7.812, 8.769], [9.402, 3.874, 7.811], [4.685, 5.792, 8.423], [0.396, 0.261, 5.776], [4.175, 6.755, 15.72], [1.523, 2.436, 16.06], [2.661, 4.949, 5.342], [9.754, 5.168, 8.716], [0.123, 4.007, 5.544], [1.096, 1.998, 12.252], [5.771, 3.815, 11.468], [2.822, 6.781, 11.449], [7.778, 7.109, 10.149], [7.172, 8.71, 6.224], [8.086, 5.722, 10.966], [5.519, 2.42, 10.684], [8.358, 9.813, 5.856], [4.127, 9.036, 5.731], [3.829, 6.07, 5.649], [2.122, 2.226, 5.348], [4.376, 6.584, 11.207], [5.72, 0.914, 10.044], [5.762, 9.239, 5.558], [9.253, 9.054, 9.42], [7.006, 7.243, 16.756], [7.55, 2.728, 17.772], [7.409, 5.183, 15.458], [3.804, 9.382, 22.413], [0.302, 5.501, 23.893], [2.051, 1.546, 23.517], [5.646, 5.687, 16.512], [7.299, 4.138, 22.423], [5.697, 5.349, 19.785], [2.052, 6.798, 23.521], [9.042, 5.548, 21.942], [7.304, 7.946, 23.948], [9.039, 0.298, 21.93], [0.301, 7.944, 23.944], [3.771, 9.596, 20.316], [0.301, 4.135, 22.419], [0.787, 7.594, 16.69], [5.972, 4.221, 17.996], [7.102, 1.422, 19.313], [5.554, 8.268, 22.133], [4.997, 6.517, 18.313], [2.05, 5.547, 21.938], [0.204, 4.324, 20.258], [8.966, 6.068, 16.425], [7.299, 2.693, 23.946], [7.301, 9.384, 22.414], [9.048, 3.022, 22.13], [9.053, 5.548, 19.813], [9.05, 8.268, 22.13], [0.3, 9.383, 22.415], [7.296, 0.251, 23.888], [4.015, 1.472, 19.461], [7.367, 8.245, 18.502], [0.276, 9.861, 20.24], [9.047, 1.548, 23.516], [5.55, 3.022, 22.132], [0.432, 8.261, 18.684], [5.553, 5.55, 21.94], [4.426, 4.15, 15.227], [7.234, 6.773, 19.852], [0.33, 3.148, 17.5], [10.391, 4.85, 15.736], [3.803, 0.248, 23.886], [2.053, 3.019, 22.127], [0.302, 2.691, 23.939], [8.924, 0.401, 19.744], [5.548, 0.299, 21.928], [3.802, 7.943, 23.944], [7.38, 4.268, 20.301], [2.052, 8.268, 22.129], [8.4, 2.227, 16.05], [5.553, 6.797, 23.526], [5.672, 1.907, 17.03], [2.187, 0.406, 19.76], [5.549, 1.544, 23.516], [5.681, 9.354, 18.346], [3.771, 4.58, 20.151], [0.293, 0.251, 23.886], [5.507, 0.185, 19.822], [9.432, 1.935, 18.536], [1.862, 5.528, 19.798], [7.347, 9.572, 20.312], [2.265, 7.236, 18.911], [1.562, 2.045, 18.772], [7.298, 5.501, 23.904], [9.05, 6.799, 23.526], [3.798, 2.691, 23.946], [3.802, 4.135, 22.42], [2.048, 0.296, 21.934], [1.838, 9.727, 18.222], [3.801, 5.501, 23.895], [1.726, 4.582, 17.962], [1.886, 8.805, 11.493], [8.972, 3.898, 13.854], [9.186, 6.99, 18.218], [0.177, 6.855, 20.146], [8.431, 0.165, 14.835], [6.995, 7.321, 13.903], [2.155, 0.633, 14.569], [1.319, 7.732, 14.165], [2.036, 5.609, 14.904], [1.919, 3.669, 10.454], [9.238, 7.739, 15.12], [9.011, 9.498, 18.298], [6.527, 9.57, 13.307], [8.918, 4.436, 17.948], [3.69, 8.388, 17.462], [4.813, 1.602, 14.556], [3.8, 0.129, 16.296], [6.487, 10.258, 15.848], [3.593, 2.926, 17.787]]}, "structure_after_r2SCAN": {"cell_angstrom": [10.5, 10.5, 29.0], "elements": "O O Si O O O O Si O O O Si O O O Si O Si Si O O O O O O O Si O Si Si O O O Si O O Si O Si O Si O O O O Si O O Si O Si O O O O Si O O Si O O Si Si O O Si Si O Si Si O O O Hf O Hf O Hf Hf Hf Hf Hf O O O O O Hf O O O O O O O Hf O Hf O Hf O Hf O O Hf O Hf O Hf O O O Hf O O O O Hf O O O O O Hf O Hf Hf O O O Hf O Hf O O O O Hf O Hf O O O O Pr Sr O O Pr Sr Pr O Pr O O O O O Pr O O O Pr", "tags": "0111011001111001111101001101100101010000011001100000110001111011000011011112221212222212111212112221222111221211112221221212112112111111222221211111111111111111111", "positions_angstrom": [[8.967, 6.445, 8.095], [0.464, 10.421, 12.522], [4.326, 3.027, 13.827], [4.994, 6.784, 9.635], [9.405, 0.626, 7.981], [8.284, 5.868, 12.526], [9.344, 4.967, 10.251], [9.169, 3.607, 6.226], [5.308, 5.463, 5.267], [5.704, 3.388, 12.992], [-0.1, 9.928, 15.133], [-0.086, 8.319, 14.957], [4.911, 7.805, 11.994], [7.286, 8.563, 7.858], [1.901, 3.538, 7.508], [1.726, 3.524, 11.984], [9.656, 0.965, 10.493], [2.063, 4.344, 8.925], [8.788, 0.192, 9.386], [2.74, 9.618, 9.622], [4.008, 9.13, 7.347], [3.671, 4.658, 8.998], [6.119, 5.39, 7.7], [0.86, 5.498, 8.768], [5.275, 10.417, 11.17], [8.712, 1.352, 12.96], [3.455, 10.267, 8.343], [6.922, 4.57, 10.784], [4.928, 9.466, 12.419], [6.698, 5.622, 6.148], [3.082, 10.198, 5.186], [3.041, 2.789, 12.793], [2.336, 0.606, 7.519], [10.031, 1.146, 12.05], [7.866, 4.524, 5.801], [1.423, 4.867, 12.764], [9.377, 0.523, 6.354], [7.292, 7.122, 5.792], [1.704, 3.716, 5.905], [3.676, 7.601, 5.052], [1.979, 0.696, 5.924], [3.393, 9.747, 12.896], [4.566, 5.111, 11.618], [3.804, 6.419, 7.232], [4.608, 0.813, 8.866], [4.874, 0.695, 15.833], [7.223, 0.609, 9.577], [8.884, 2.026, 5.902], [8.414, 7.812, 8.769], [9.402, 3.874, 7.811], [4.685, 5.792, 8.423], [0.396, 0.261, 5.776], [3.667, 6.749, 15.416], [1.143, 2.486, 15.814], [2.661, 4.949, 5.342], [9.754, 5.168, 8.716], [0.123, 4.007, 5.544], [0.494, 2.467, 12.34], [5.622, 3.878, 11.405], [2.654, 6.77, 11.001], [7.802, 7.11, 10.165], [7.172, 8.71, 6.224], [8.087, 5.709, 10.966], [5.469, 2.51, 10.564], [8.358, 9.813, 5.856], [4.127, 9.036, 5.731], [3.829, 6.07, 5.649], [2.122, 2.226, 5.348], [4.212, 6.633, 11.056], [5.681, 0.966, 10.044], [5.762, 9.239, 5.558], [9.223, 9.074, 9.437], [6.53, 7.216, 16.392], [7.055, 2.75, 17.562], [6.914, 5.143, 15.147], [3.284, 9.346, 22.029], [-0.217, 5.465, 23.509], [1.531, 1.51, 23.132], [5.146, 5.677, 16.18], [6.78, 4.102, 22.039], [5.194, 5.363, 19.413], [1.532, 6.762, 23.137], [8.522, 5.513, 21.557], [6.784, 7.91, 23.564], [8.52, 0.262, 21.546], [-0.218, 7.908, 23.559], [3.256, 9.579, 19.952], [-0.218, 4.099, 22.034], [0.445, 7.574, 16.337], [5.465, 4.233, 17.668], [6.633, 1.422, 19.084], [5.035, 8.232, 21.748], [4.471, 6.51, 17.955], [1.531, 5.512, 21.553], [-0.302, 4.325, 19.863], [8.474, 6.033, 16.096], [6.78, 2.657, 23.561], [6.782, 9.348, 22.029], [8.528, 2.986, 21.745], [8.547, 5.583, 19.445], [8.531, 8.232, 21.745], [-0.219, 9.347, 22.03], [6.776, 0.215, 23.503], [3.495, 1.466, 19.162], [6.872, 8.286, 18.095], [-0.234, 9.818, 19.87], [8.528, 1.512, 23.131], [5.03, 2.986, 21.747], [-0.04, 8.263, 18.334], [5.033, 5.514, 21.555], [3.992, 4.065, 15.04], [6.741, 6.774, 19.433], [-0.154, 3.16, 17.203], [9.872, 4.779, 15.445], [3.283, 0.212, 23.502], [1.534, 2.983, 21.742], [-0.218, 2.656, 23.554], [8.432, 0.379, 19.386], [5.029, 0.263, 21.543], [3.282, 7.907, 23.559], [6.873, 4.254, 19.912], [1.532, 8.233, 21.745], [7.922, 2.212, 15.848], [5.034, 6.761, 23.142], [5.184, 1.862, 16.917], [1.693, 0.406, 19.401], [5.03, 1.508, 23.132], [5.129, 9.281, 18.067], [3.257, 4.553, 19.76], [-0.226, 0.215, 23.502], [4.996, 0.19, 19.452], [8.945, 1.978, 18.283], [1.359, 5.53, 19.434], [6.862, 9.534, 19.929], [1.768, 7.261, 18.615], [1.067, 2.081, 18.472], [6.779, 5.466, 23.519], [8.531, 6.763, 23.141], [3.279, 2.655, 23.561], [3.282, 4.099, 22.036], [1.529, 0.26, 21.549], [1.339, 9.744, 17.863], [3.282, 5.465, 23.511], [1.256, 4.644, 17.572], [1.721, 8.765, 11.404], [8.378, 3.655, 13.734], [8.731, 7.033, 17.844], [-0.328, 6.86, 19.803], [8.029, 0.027, 14.776], [6.699, 7.237, 13.601], [1.829, 0.714, 14.341], [0.886, 7.737, 13.811], [1.586, 5.652, 14.843], [1.853, 3.549, 10.35], [8.826, 7.814, 14.876], [8.506, 9.55, 17.868], [6.231, 9.528, 13.356], [8.41, 4.476, 17.625], [3.186, 8.374, 17.143], [4.558, 1.527, 14.408], [3.379, 0.088, 16.082], [6.099, 10.199, 15.87], [3.088, 2.966, 17.502]]}, "notes_on_the_results": {"known_limit": "Where our DFT code holds a lanthanide's 4f shell in the core, it uses pslibrary's PAW files with an added f projector. That projector was set by agreement with VASP, so a repeat in VASP isn't wholly independent. "}, "run_times": ["melt and quench of 2 cells with the learned potential PET-MAD, 64 runs (163 atoms): 2,326 to 5,967 s each on 4 vCPUs (AMD EPYC, Intel Xeon).", "r²SCAN relaxation in our DFT code, 128 runs (163 atoms): 181 to 1,067 s each on 16 vCPUs (AMD EPYC, Intel Xeon).", "HSE06 single point in our DFT code, 4 runs (163 atoms): 485 to 1,467 s each on 16 vCPUs (AMD EPYC, Intel Xeon)."]}